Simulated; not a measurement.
{"formula": "Sc3BO6", "space_group": "Cmc2_1", "property": "effective masses", "method": {"name": "r²SCAN without spin–orbit coupling or phonons, as the bare bands' conductivity masses, averaged over each edge's carriers at 300 K", "program": "The DFT code and BoltzTraP2 26.3.1", "known_error": "In our tests against HSE06 with spin–orbit coupling, r²SCAN's mean masses were 8% off for the electrons of 12 semiconductors and 13% off for the holes of nine, which were mostly too light."}, "notes": ["A carrier's mass is the harmonic mean over directions.", "The distance to the next band is the least at one k-point, among the states within 0.1 eV of the edge.", "Coordinates of k are in the reciprocal axes of the conventional cell.", "The remaining notes are on the crystal's structure and ground state.", "The gap in r²SCAN is typically 20 to 30% too narrow, by our tests."], "structure": {"cell": {"a": 8.159, "b": 10.212, "c": 4.84}, "sites": [["Sc", "4a", 0, 0.1021, 0], ["Sc", "8b", 0.1903, 0.3933, 0.0569], ["B", "4a", 0, 0.3044, 0.6066], ["O", "4a", 0, 0.2942, 0.3001], ["O", "4a", 0, 0.4411, 0.72], ["O", "8b", 0.1447, 0.24, 0.742], ["O", "8b", 0.1617, 0.0198, 0.281]], "relaxed_in": "r²SCAN", "starting_structure": "a calculated one from the Alexandria database"}, "values": {"electron_mass_mₑ": 2.7, "electron_masses_by_direction_mₑ": {"along a": 1.5, "along c": 4.1, "along b": 5.3}, "electron_density_of_states_mass_mₑ": 6.1, "effective_density_of_conduction_states_at_300_K_per_cm3": 3.7e+20, "conduction_bottom_at": "near k = (0, 1, 0.16)", "distance_to_the_next_conduction_band_eV": 0.0, "hole_mass_mₑ": 1.8, "hole_masses_by_direction_mₑ": {"along c": 0.68, "along b": 8.3, "along a": 11}, "hole_density_of_states_mass_mₑ": 3.7, "effective_density_of_valence_states_at_300_K_per_cm3": 1.8e+20, "valence_top_at": "zone-boundary point k = (0, 1, 0)", "distance_to_the_next_valence_band_eV": 0.1}, "ground_state": {"method": "r²SCAN", "program": "dft", "energy_above_hull_meV_per_atom": 56, "magnetic_order": "none"}, "run_times": {"this_property": ["r²SCAN single point with band energies, 5 runs (20 atoms, 54 k-points): from 11 s (bands at 54 k-points) to 29 s (bands at 279 k-points) on 16 vCPUs (AMD EPYC), summing to 1.9 min.", "r²SCAN single point with band energies (20 atoms, 54 k-points, bands at 2 k-points): 12 s on 4 vCPUs (AMD EPYC).", "BoltzTraP2, band interpolation and Boltzmann transport (20 atoms, 7 bands, 549 irreducible k-points): 6 s on 4 vCPUs (AMD EPYC).", "Together these used 32 vCPU-minutes."]}}